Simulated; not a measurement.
{"material": "monolayer WSi₂N₄ on In(101)", "family": "contacts to monolayer semiconductors", "design": {"channel": "WSi2N4", "contact": "In", "face": null}, "system": "monolayer WSi₂N₄ on In(101)", "channel": "WSi₂N₄", "contact": "In", "contact_structure": "body-centred tetragonal", "contact_face": "(101)", "method": "One unstrained sheet on a slab of the contact, relaxed in r²SCAN+rVV10 by our DFT code, with 0.1 eV of Gaussian smearing, from a structure that the learned potential PET-MAD had chosen and relaxed. The free sheet's HSE06 band edges, with spin–orbit shifts from r²SCAN in VASP, are placed by the electrostatic potential at the sheet's innermost atoms. The values are the cells' weighted mean.", "check_against_measurements": {"summary": "Against published spectra of 18 monolayers on clean conductors (such as those of Bruix et al.), hole barriers were 0.20 eV off (root mean square, and 0.64 at worst), and the change from one channel to another 0.13 eV off, while three monolayer transistors' electron barriers (Xing et al. and Liu et al.) were 0.16 to 0.63 eV under the calculated ones. The change from one contact to another is much less sure: in those spectra it was 0.23 eV off, no better than predicting no change (0.20), and in devices, mostly of thicker flakes that were calculated as one sheet, it was 0.34 eV off against 0.42, a gain that rests on one laboratory's series, with only 5 of 14 large calculated changes measured at half their size or more. One more measured contact gave no result, as its relaxation didn't settle. A later comparison, with one spectrum each of MoSSe, WSSe, PtTe₂, phosphorene, arsenene and PbI₂ (such as that of Sakano et al.), was worse: their hole barriers were 0.38 eV off (0.73 for phosphorene), and a change of channel 0.41 eV, against 0.73 for predicting none. Beyond those, only the dichalcogenides of Mo and W, PtSe₂, InSe and GaSe were compared. The other properties, the metallic compounds and most of the other contacts weren't.", "properties": {"electron barrier": {"bar": "missed, with an error of 0.23 eV in a change of contact in spectra, against 0.20 for predicting no change, though it met the bar in devices and, over all the spectra, for a change of channel", "least_change_taken_as_resolved": "0.45 eV"}, "hole barrier": {"bar": "missed, with an error of 0.23 eV in a change of contact in spectra, against 0.20 for predicting no change, though it met the bar in devices and, over all the spectra, for a change of channel", "least_change_taken_as_resolved": "0.45 eV"}}, "failed": {"a barrier's change between two contacts, against spectra": "an error in a change of 0.23 eV, against a bar of 0.40 and 0.20 for predicting no change, though it beat that against devices"}}, "limits": "This is an ideal, clean and static contact to an undoped sheet, unlike a metal that is evaporated straight onto one. The free sheet's edges are moved rigidly, which leaves out the contact's screening of the gap and the mixing of their states. Barriers read from transistors can be far lower. Only pure Fe, Co and Ni have spin, and no charge density wave is looked for, though a contact's free top layer can relax into one. The sheet can shift one thin slab's work function by up to about 0.3 eV.", "definitions": "The electron barrier is the sheet's conduction edge less the Fermi level, and the hole barrier the Fermi level less its valence edge. The spacing is between the two facing planes of atoms. The work of separation parts the two without letting either relax.", "free_sheet": {"structure": "MoSi₂N₄ type (α₁)", "lattice_A": [2.892, 2.892], "ionisation_energy_eV": 5.548, "electron_affinity_eV": 2.854}, "values": {"electron_barrier_eV": 0.772, "hole_barrier_eV": 1.922, "work_function_of_slab_underside_eV": 3.934, "vacuum_level_change_on_adding_sheet_eV": -0.302, "rigid_work_of_separation_J_per_m2": 0.311, "spacing_between_outer_planes_A": 3.545}, "cells": [{"contact_thickness": "4 planes", "contact_strains": [0.0402, -0.024], "area_A2": 28.97, "weight": 0.5, "values": {"electron_barrier_eV": 0.681, "hole_barrier_eV": 2.013, "work_function_of_slab_underside_eV": 3.823, "vacuum_level_change_on_adding_sheet_eV": -0.278, "rigid_work_of_separation_J_per_m2": 0.316, "spacing_between_outer_planes_A": 3.512}, "largest_force_eV_per_A": 0.017, "structure_from_learned_potential": {"cell_A": [[5.784, 0.0, 0.0], [-2.892, 5.009, 0.0], [0.0, 0.0, 32.31]], "symbols": ["W", "N", "Si", "N", "N", "Si", "N", "W", "N", "Si", "N", "N", "Si", "N", "W", "N", "Si", "N", "N", "Si", "N", "W", "N", "Si", "N", "N", "Si", "N", "In", "In", "In", "In", "In", "In", "In", "In", "In", "In", "In", "In"], "positions_A": [[2.928, 4.934, 21.806], [2.927, 6.603, 23.076], [2.926, 6.601, 24.803], [4.373, 5.767, 25.31], [2.928, 6.606, 20.534], [2.929, 6.602, 18.816], [4.375, 5.769, 18.307], [1.482, 7.438, 21.807], [1.48, 9.108, 23.076], [1.48, 9.106, 24.803], [2.927, 8.271, 25.31], [1.484, 9.107, 20.534], [1.482, 9.108, 18.817], [2.929, 8.274, 18.294], [5.82, 4.934, 21.807], [5.818, 6.603, 23.076], [5.818, 6.601, 24.804], [7.265, 5.767, 25.31], [5.82, 6.604, 20.537], [5.821, 6.604, 18.818], [7.267, 5.77, 18.306], [4.374, 7.438, 21.807], [4.373, 9.108, 23.076], [4.372, 9.106, 24.803], [5.819, 8.272, 25.31], [4.371, 9.107, 20.534], [4.376, 9.109, 18.816], [5.82, 8.273, 18.307], [-0.166, -0.029, 15.006], [2.722, 1.63, 14.928], [-0.153, 3.302, 15.079], [1.697, 0.0, 12.294], [4.589, 1.67, 12.294], [1.697, 3.339, 12.294], [0.502, 5.009, 9.692], [0.502, 1.67, 9.692], [3.394, 3.339, 9.692], [2.2, 5.009, 7.0], [2.2, 1.67, 7.0], [-0.692, 3.339, 7.0]]}, "structure_after_dft": {"cell_A": [[5.784, 0.0, 0.0], [-2.892, 5.009, 0.0], [0.0, 0.0, 32.31]], "symbols": ["W", "N", "Si", "N", "N", "Si", "N", "W", "N", "Si", "N", "N", "Si", "N", "W", "N", "Si", "N", "N", "Si", "N", "W", "N", "Si", "N", "N", "Si", "N", "In", "In", "In", "In", "In", "In", "In", "In", "In", "In", "In", "In"], "positions_A": [[2.921, 4.928, 21.873], [2.921, 6.598, 23.124], [2.921, 6.598, 24.857], [4.367, 5.763, 25.351], [2.921, 6.597, 20.622], [2.921, 6.596, 18.888], [4.366, 5.762, 18.398], [1.475, 7.432, 21.873], [1.475, 9.102, 23.124], [1.475, 9.102, 24.857], [2.921, 8.267, 25.351], [1.475, 9.101, 20.622], [1.474, 9.102, 18.888], [2.92, 8.266, 18.398], [5.812, 4.928, 21.873], [5.813, 6.598, 23.124], [5.813, 6.598, 24.857], [7.259, 5.763, 25.351], [5.812, 6.597, 20.622], [5.812, 6.597, 18.887], [7.258, 5.762, 18.398], [4.367, 7.432, 21.873], [4.367, 9.102, 23.124], [4.367, 9.102, 24.857], [5.813, 8.267, 25.351], [4.366, 9.102, 20.622], [4.366, 9.101, 18.888], [5.812, 8.267, 18.398], [-0.394, 0.006, 14.886], [2.497, 1.666, 14.884], [-0.38, 3.336, 14.888], [1.697, 0.0, 12.184], [4.589, 1.67, 12.184], [1.697, 3.339, 12.184], [0.502, 5.009, 9.475], [0.502, 1.67, 9.475], [3.394, 3.339, 9.475], [2.2, 5.009, 6.767], [2.2, 1.67, 6.767], [-0.692, 3.339, 6.767]]}}, {"contact_thickness": "5 planes", "contact_strains": [0.0402, -0.024], "area_A2": 28.97, "weight": 0.5, "values": {"electron_barrier_eV": 0.864, "hole_barrier_eV": 1.83, "work_function_of_slab_underside_eV": 4.044, "vacuum_level_change_on_adding_sheet_eV": -0.327, "rigid_work_of_separation_J_per_m2": 0.305, "spacing_between_outer_planes_A": 3.578}, "largest_force_eV_per_A": 0.012, "structure_from_learned_potential": {"cell_A": [[5.784, 0.0, 0.0], [-2.892, 5.009, 0.0], [0.0, 0.0, 35.005]], "symbols": ["W", "N", "Si", "N", "N", "Si", "N", "W", "N", "Si", "N", "N", "Si", "N", "W", "N", "Si", "N", "N", "Si", "N", "W", "N", "Si", "N", "N", "Si", "N", "In", "In", "In", "In", "In", "In", "In", "In", "In", "In", "In", "In", "In", "In", "In"], "positions_A": [[2.924, 4.936, 24.5], [2.924, 6.605, 25.771], [2.923, 6.603, 27.498], [4.37, 5.769, 28.005], [2.924, 6.609, 23.229], [2.926, 6.605, 21.511], [4.372, 5.771, 21.001], [1.478, 7.441, 24.502], [1.477, 9.111, 25.771], [1.477, 9.108, 27.498], [2.924, 8.274, 28.004], [1.48, 9.11, 23.229], [1.478, 9.111, 21.511], [2.926, 8.276, 20.989], [5.816, 4.936, 24.502], [5.815, 6.606, 25.771], [5.815, 6.604, 27.498], [7.262, 5.769, 28.005], [5.816, 6.606, 23.231], [5.817, 6.606, 21.512], [7.264, 5.772, 21.001], [4.37, 7.441, 24.502], [4.37, 9.111, 25.771], [4.369, 9.108, 27.498], [5.816, 8.274, 28.005], [4.368, 9.11, 23.229], [4.373, 9.112, 21.511], [5.817, 8.276, 21.002], [-0.18, -0.02, 17.699], [2.708, 1.64, 17.614], [-0.167, 3.31, 17.774], [1.697, 0.0, 14.971], [4.589, 1.67, 14.971], [1.697, 3.339, 14.971], [0.502, 5.009, 12.332], [0.502, 1.67, 12.332], [3.394, 3.339, 12.332], [2.2, 5.009, 9.708], [2.2, 1.67, 9.708], [-0.692, 3.339, 9.708], [1.005, 0.0, 7.0], [3.897, 1.67, 7.0], [1.005, 3.339, 7.0]]}, "structure_after_dft": {"cell_A": [[5.784, 0.0, 0.0], [-2.892, 5.009, 0.0], [0.0, 0.0, 35.005]], "symbols": ["W", "N", "Si", "N", "N", "Si", "N", "W", "N", "Si", "N", "N", "Si", "N", "W", "N", "Si", "N", "N", "Si", "N", "W", "N", "Si", "N", "N", "Si", "N", "In", "In", "In", "In", "In", "In", "In", "In", "In", "In", "In", "In", "In", "In", "In"], "positions_A": [[2.919, 4.933, 24.622], [2.919, 6.603, 25.873], [2.919, 6.603, 27.607], [4.365, 5.768, 28.101], [2.919, 6.603, 23.371], [2.919, 6.602, 21.637], [4.365, 5.768, 21.146], [1.473, 7.438, 24.622], [1.473, 9.108, 25.873], [1.473, 9.108, 27.607], [2.919, 8.273, 28.101], [1.473, 9.107, 23.371], [1.472, 9.108, 21.637], [2.919, 8.273, 21.145], [5.811, 4.934, 24.622], [5.811, 6.603, 25.873], [5.811, 6.603, 27.607], [7.257, 5.768, 28.101], [5.811, 6.603, 23.371], [5.811, 6.603, 21.636], [7.257, 5.768, 21.146], [4.365, 7.438, 24.622], [4.365, 9.108, 25.873], [4.365, 9.108, 27.607], [5.811, 8.273, 28.101], [4.364, 9.107, 23.371], [4.365, 9.108, 21.637], [5.81, 8.273, 21.146], [-0.166, 0.003, 17.566], [2.723, 1.67, 17.564], [-0.161, 3.34, 17.573], [1.697, 0.0, 14.873], [4.589, 1.67, 14.873], [1.697, 3.339, 14.873], [0.502, 5.009, 12.098], [0.502, 1.67, 12.098], [3.394, 3.339, 12.098], [2.2, 5.009, 9.323], [2.2, 1.67, 9.323], [-0.692, 3.339, 9.323], [1.005, 0.0, 6.621], [3.897, 1.67, 6.621], [1.005, 3.339, 6.621]]}}], "run_times": ["starting structure from the learned potential PET-MAD, 2 runs (40 to 43 atoms): 34 to 57 s each on 16 vCPUs (AMD EPYC).", "r²SCAN+rVV10 relaxation in our DFT code, 2 runs (40 to 43 atoms): 132 to 299 s each on 16 vCPUs (AMD EPYC).", "r²SCAN+rVV10 single point in our DFT code, 2 runs (40 to 43 atoms): 133 to 202 s each on 16 vCPUs (AMD EPYC).", "r²SCAN+rVV10 single points on the whole and its two parts in our DFT code, 2 runs (40 to 43 atoms): 64 to 89 s each on 16 vCPUs (AMD EPYC)."]}